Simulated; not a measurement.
{"series": "Permittivity and gap: perovskite ATiO₃ with 2 K for A and 2 Ta for Ti in 8 formula units, with its cations in a quasi-random order, stress-free", "what_changes": "A", "about": "These values are gathered from the members' own records, and the series may have further members that aren't given here. A pair of members is compared in the methods that have both. The methods disagree on it if two put it in opposite orders, each by more than any stated margin, and it's otherwise too close to tell if one is within that margin. Signs are counted likewise. A percentage is null where the mean size is within the margin. Agreement between methods doesn't show that they're right.", "quantities": [{"quantity": "1000 over the mean static permittivity", "methods_and_checks": [{"for": ["Ba"], "about": "DFT in VASP at 0 K, in small ordered cells, from structures that the learned potential PET-MAD proposed. Each functional has its own relaxations. A ferroelectric cell's permittivity is that of one frozen domain. So a dopant or strain that makes it more polar can lower it here, and yet raise it at room temperature, by bringing the Curie point nearer. No such permittivity has a check against measurements. Of the checks against measurements that bear on such cells, r²SCAN+rVV10 passed 2 and missed 3, as the members' records say. It missed the check of changes with doping and alloying. A doped cell is one arrangement in one shape of cell, either of which can decide the sign of a change."}, {"for": ["Ca"], "about": "DFT in VASP at 0 K, in small ordered cells, from structures that the learned potential PET-MAD proposed. Each functional has its own relaxations. A ferroelectric cell's permittivity is that of one frozen domain. So a dopant or strain that makes it more polar can lower it here, and yet raise it at room temperature, by bringing the Curie point nearer. No such permittivity has a check against measurements. Of the checks against measurements that bear on such cells, r²SCAN+rVV10 passed 2 and missed 3, as the members' records say. It missed the check of changes with doping and alloying. A doped cell is one arrangement in one shape of cell, either of which can decide the sign of a change. Undoped CaTiO₃'s permittivity in r²SCAN+rVV10 is about 290 to 590 along its axes, against a measured 170 at room temperature (quoted by Železný and others)."}], "members": [{"member": "Ba", "note": "As the cell repeats, its added K and Ta atoms form endless rows of sites under 4 Å apart. By formal charges, its ions' shifts give a polarisation in µC/cm² of 18.5 in r²SCAN+rVV10, 18.6 in PBEsol and 15.8 in the LDA. Its own record lists a doubt.", "r²SCAN+rVV10": 16.7, "PBEsol": 15.9, "LDA": 15.5}, {"member": "Ca", "note": "As the cell repeats, its added K and Ta atoms form endless rows of sites under 4 Å apart. Its own record lists a doubt."}]}, {"quantity": "the permittivity between fields of ±1 MV/cm along the most polarisable axis", "methods_and_checks": ["DFT in VASP at 0 K, in small ordered cells, from structures that the learned potential PET-MAD proposed. Each functional has its own relaxations. Of the checks against measurements that bear on such cells, r²SCAN+rVV10 passed none and missed 1, as the members' records say. A doped cell is one arrangement in one shape of cell, either of which can decide the sign of a change."], "members": [{"member": "Ba", "note": "As the cell repeats, its added K and Ta atoms form endless rows of sites under 4 Å apart. The field switches it in the LDA. Its own record lists a doubt.", "r²SCAN+rVV10": 70.4, "PBEsol": 74.4, "LDA": 179.0}, {"member": "Ca", "note": "As the cell repeats, its added K and Ta atoms form endless rows of sites under 4 Å apart. Its own record lists a doubt."}]}, {"quantity": "the gap, in eV", "methods_and_checks": ["DFT in VASP at 0 K, in small ordered cells, from structures that the learned potential PET-MAD proposed. Each functional has its own relaxations, but for the hybrids and any G₀W₀, which are on the r²SCAN+rVV10 structures. Of the checks against measurements that bear on such cells, HSE06 passed 1 and missed none, as the members' records say. A doped cell is one arrangement in one shape of cell, either of which can decide the sign of a change."], "members": [{"member": "Ba", "note": "As the cell repeats, its added K and Ta atoms form endless rows of sites under 4 Å apart. Its own record lists a doubt.", "r²SCAN+rVV10": 2.6, "PBEsol": 2.2, "LDA": 2.07, "HSE06": 3.66, "dielectric-dependent hybrid": 3.76}, {"member": "Ca", "note": "As the cell repeats, its added K and Ta atoms form endless rows of sites under 4 Å apart. Its own record lists a doubt.", "r²SCAN+rVV10": 2.76, "PBEsol": 2.38, "LDA": 2.36, "HSE06": 3.91, "dielectric-dependent hybrid": 3.96}], "agreement": {"margin": 0.02, "all methods": {"on_each_member's_sign": {"agree": 2, "disagree": 0}, "on_each_pair's_order": {"agree": 1, "disagree": 0}}, "PBEsol against r²SCAN+rVV10": {"on_each_member's_sign": {"agree": 2, "disagree": 0}, "on_each_pair's_order": {"agree": 1, "disagree": 0}, "mean_difference": -0.39, "mean_absolute_difference_as_percent_of_the_mean_size": 14.6, "mean_absolute_difference_in_changes_between_members_as_percent_of_their_mean_size": 12.5}, "LDA against r²SCAN+rVV10": {"on_each_member's_sign": {"agree": 2, "disagree": 0}, "on_each_pair's_order": {"agree": 1, "disagree": 0}, "mean_difference": -0.465, "mean_absolute_difference_as_percent_of_the_mean_size": 17.4, "mean_absolute_difference_in_changes_between_members_as_percent_of_their_mean_size": 81.3}, "HSE06 against r²SCAN+rVV10": {"on_each_member's_sign": {"agree": 2, "disagree": 0}, "on_each_pair's_order": {"agree": 1, "disagree": 0}, "mean_difference": 1.11, "mean_absolute_difference_as_percent_of_the_mean_size": 41.2, "mean_absolute_difference_in_changes_between_members_as_percent_of_their_mean_size": 56.3}, "dielectric-dependent hybrid against r²SCAN+rVV10": {"on_each_member's_sign": {"agree": 2, "disagree": 0}, "on_each_pair's_order": {"agree": 1, "disagree": 0}, "mean_difference": 1.18, "mean_absolute_difference_as_percent_of_the_mean_size": 44.0}}}]}